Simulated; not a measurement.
{"formula": "CsBiO2", "space_group": "C2/c", "property": "dielectric response", "method": {"name": "r²SCAN perturbation theory, at 0 K", "program": "dft", "known_error": "In our tests of r²SCAN on salts of Pb or Bi, without spin–orbit coupling, the static permittivity was typically 17% from the measured one and up to 68% (12 crystals), and no electronic permittivity under 10 was compared with a measurement."}, "notes": ["The indices and the reflectance, at normal incidence, hold well below the gap and above the vibrations, and the polarisability is by Clausius and Mossotti's relation. A single permittivity is a mean over directions, and the single index and the reflectance follow from the mean electronic permittivity. The principal indices are listed lowest first, and the birefringence is their spread.", "Tensors have x along a and y in the plane of a and b, and a Born tensor is that of the atom at its site's listed position, with a row for each direction of the field.", "The listed frequencies are harmonic, at Γ and transverse, with each degenerate set given once. Stability away from Γ wasn't calculated."], "values": {"static_permittivity": 11.7, "electronic_permittivity": 3.62, "ionic_permittivity": 8.06, "refractive_index": 1.9, "principal_refractive_indices": [1.8, 1.805, 2.086], "birefringence": 0.286, "reflectance_below_the_gap": 0.097, "electronic_polarisability_Å3_per_formula_unit": 10.9, "static_permittivity_tensor": [[9.98, 0, -5.44], [0, 6.32, 0], [-5.44, 0, 18.7]], "electronic_permittivity_tensor": [[3.5, 0, -0.47], [0, 3.26, 0], [-0.47, 0, 4.09]], "born_charges_e": [{"site": "Cs", "mean": 1.37, "tensor": [[1.38, 0, 0.3], [0, 1.35, 0], [0.27, 0, 1.39]]}, {"site": "Bi", "mean": 2.84, "tensor": [[2.64, 0, -1.36], [0, 1.61, 0], [-1.35, 0, 4.26]]}, {"site": "O", "mean": -2.11, "tensor": [[-2.01, 0.85, 0.53], [0.34, -1.48, -0.07], [0.54, -0.72, -2.83]]}], "infrared_active_frequencies_cm-1": [63, 68, 81, 126, 221, 272, 359, 469, 567], "permittivity_that_each_adds": [0.1, 0.73, 0.76, 1.84, 3.93, 0.16, 0.03, 0.41, 0.1], "other_optical_frequencies_cm-1": [48, 60, 70, 80, 124, 133, 145, 195, 336, 381, 495, 541], "highest_polar_longitudinal_frequency_cm-1": 595}, "structure": {"cell": {"a": 8.308, "b": 9.403, "c": 5.976, "beta": 122.69}, "sites": [["Cs", "4e", 0, 0.1417, 0.25], ["Bi", "4e", 0, 0.5869, 0.25], ["O", "8f", 0.1752, 0.4469, 0.208]], "relaxed_in": "r²SCAN", "starting_structure": "a calculated one from the Materials Project"}, "ground_state": {"method": "r²SCAN", "program": "dft", "energy_above_hull_meV_per_atom": 0, "magnetic_order": "none"}, "notes_on_the_results": {"notes": ["Of the 8.06 that the ions add to the mean permittivity, 3.93 comes from the vibration at 221 cm⁻¹ (kinetic energy 90% O), 1.84 from that at 126 cm⁻¹ (94% O) and 0.76 from that at 81 cm⁻¹ (63% Cs and 31% Bi). The lowest vibration that adds 0.1 or more is at 63 cm⁻¹ (62% Cs and 35% Bi), and adds 0.10. The polar vibrations' mean frequency, weighted by what each adds and taken over inverse squares, is 127 cm⁻¹.", "The lowest optical vibration's kinetic energy is 81% Bi and 18% O, and the highest one's 94% O.", "The structure's symmetry forbids piezoelectricity.", "The remaining notes are on the crystal's structure and ground state.", "Without spin–orbit coupling, a wide gap in r²SCAN of an oxide of Bi is typically within about 10% of the measured edge of absorption."]}, "run_times": {"this_property": ["r²SCAN DFPT Γ-point phonons, permittivity and Born charges with their ground state (8 atoms, 80 k-points, further k-points of its own for the field's response): 25 s on 16 vCPUs (Intel Xeon)."]}}